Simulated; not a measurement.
{"material": "amorphous C₅₆H₂₈Si₁₁O₅ at 1.690 g/cm³", "nominal_atomic_percent": {"C": 56.0, "H": 28.0, "O": 5.0, "Si": 11.0}, "how_its_cells_were_made": "Learned potentials (NEPs) cooled 6 melts of about 121 atoms (starting temperature 4000 K) at 8.8 to 35 K/ps, at the stated density. Of several coolings of each, the amorphous one of lowest energy was annealed by the learned potential PET-MAD. The amorphous ones were 4 from NEP89 and 1 from the NEP fitted to PBEsol. VASP, in r²SCAN+rVV10 without spin, then relaxed each glass's atoms at 0 K. Springs hindered gas molecules from forming while it was hot, and O from bonding to C or H. The density is an input. So fast a quench leaves far more dangling bonds than a real film has, and the composition may really crystallise or unmix.", "remarks": ["Some of these results are doubtful; see the notes after them."], "cell": "Number 5 of 5. One cell's values scatter about the glass's.", "atoms_in_the_cell": {"C": 67, "H": 34, "O": 6, "Si": 13}, "structure": {"method": "A learned potential's quench, last relaxed in r²SCAN+rVV10 by our DFT code.", "cubic_cell_side_angstrom": 10.85, "positions_angstrom": {"C": [[8.26, 4.34, 8.61], [0.9, 9.62, 8.96], [10.19, 0.28, 1.29], [4.7, 2.86, 8.41], [5.26, 5.21, 2.27], [2.41, 5.41, 4.37], [3.97, 2.65, 9.7], [3.4, 8.56, 5.47], [1.15, 10.79, 8.25], [8.51, 2.04, 1.74], [3.73, 6.4, 0.25], [6.88, 4.3, 7.93], [0.75, 1.19, 8.74], [8.36, 0.39, 3.79], [2.66, 4.0, 0.85], [2.77, 5.96, 5.72], [10.61, 3.52, 8.25], [2.37, 6.21, 3.21], [0.39, 3.52, 10.62], [10.33, 2.31, 10.72], [4.67, 7.21, 1.04], [0.29, 9.64, 10.22], [1.42, 5.3, 9.31], [8.25, 10.55, 9.5], [7.22, 8.83, 5.88], [2.11, 5.69, 8.2], [7.89, 0.91, 0.89], [4.0, 2.51, 7.16], [1.31, 3.77, 0.86], [8.73, 10.54, 1.37], [3.7, 3.89, 10.63], [5.83, 9.16, 5.68], [8.15, 10.22, 2.74], [10.33, 8.51, 10.73], [0.25, 1.19, 10.06], [8.06, 1.12, 10.19], [5.67, 5.13, 10.23], [5.59, 6.61, 1.89], [10.0, 1.84, 1.32], [5.34, 2.76, 2.38], [9.16, 3.05, 8.54], [4.85, 4.45, 5.81], [4.12, 3.27, 5.88], [8.38, 1.82, 3.28], [6.59, 6.48, 5.9], [0.65, 2.36, 7.75], [7.53, 7.45, 6.11], [6.02, 4.08, 2.26], [0.48, 4.18, 9.43], [4.29, 5.76, 5.68], [6.07, 3.68, 10.16], [4.87, 2.18, 1.26], [7.31, 9.16, 2.93], [8.99, 2.38, 9.95], [4.83, 8.2, 5.63], [2.52, 3.99, 4.02], [2.88, 3.0, 5.08], [0.08, 0.03, 10.82], [2.01, 5.12, 6.83], [2.34, 7.47, 5.87], [8.46, 0.12, 5.13], [5.21, 6.83, 5.68], [4.89, 2.91, 10.83], [4.36, 5.23, 10.49], [2.04, 7.66, 3.12], [5.89, 3.45, 8.67], [8.29, 9.73, 5.83]], "H": [[0.84, 3.83, 1.84], [7.35, 10.32, 8.93], [0.15, 1.94, 6.87], [10.51, 4.24, 7.43], [2.87, 1.96, 4.73], [10.68, 2.28, 2.06], [1.53, 10.71, 7.23], [6.34, 5.97, 10.15], [3.2, 9.44, 6.1], [7.08, 1.45, 9.82], [10.79, 10.77, 2.13], [8.84, 2.4, 7.72], [8.93, 0.93, 5.71], [0.96, 5.21, 6.5], [8.56, 7.19, 6.32], [4.37, 1.22, 1.32], [7.32, 2.08, 3.49], [6.84, 0.74, 1.12], [4.73, 8.28, 0.85], [3.85, 1.42, 7.05], [9.07, 10.55, 8.78], [10.55, 8.26, 0.93], [1.07, 8.66, 8.48], [6.48, 5.31, 8.17], [2.87, 6.45, 8.34], [10.39, 7.6, 10.12], [6.7, 9.19, 3.82], [2.06, 7.62, 6.91], [8.81, 5.24, 8.32], [3.21, 1.87, 9.78], [5.28, 2.24, 3.33], [9.17, 9.42, 6.41], [1.6, 3.66, 3.53], [5.57, 10.21, 5.58]], "O": [[1.17, 9.65, 4.47], [9.91, 4.79, 4.07], [7.74, 3.81, 5.21], [10.37, 7.32, 4.57], [8.43, 6.63, 2.69], [7.62, 7.99, 0.43]], "Si": [[1.02, 8.03, 4.62], [8.6, 9.26, 0.02], [0.93, 6.72, 2.0], [9.89, 6.3, 3.36], [8.69, 3.66, 3.9], [7.85, 3.91, 1.81], [6.66, 4.63, 6.13], [1.98, 6.22, 0.01], [7.23, 7.59, 2.0], [2.81, 9.42, 3.71], [3.4, 4.8, 2.42], [7.94, 3.87, 10.41], [2.2, 3.19, 6.86]]}}, "density": {"method": "It's an input.", "g_per_cm3": 1.69}, "pressure": {"method": "The static pressure at that density, in r²SCAN+rVV10 by our DFT code.", "known_error": "It was within 1.5 GPa of VASP's in 19 films. It depends on the quench, and isn't a prediction of a deposited film's stress.", "gpa": -0.9}, "thermal_conductivity": {"method": "Calculated by the harmonic theory of Allen and Feldman, in r²SCAN+rVV10 without spin, by our plane-wave PAW DFT code. That relaxed the cell's atoms again at its volume, to 0.003 eV/Å, and found its force constants by perturbation theory, at 500 eV and the k-point (¼, ¼, ¼). They were interpolated to 4×4×4 wavevectors, with the long-ranged forces of the Born charges. A mode's diffusivity sums its couplings to the others by the heat flux, and we gave that sum's delta function a Gaussian's standard deviation of 2.4 meV, which is four spacings of the lower half of the modes. The modes have Bose–Einstein statistics, and the structure is frozen at every temperature. Anharmonicity, the long free paths of sound waves, any electrons' heat and a film's interfaces are left out.", "known_error": "It failed its check, and can read far too low. For 17 films of silicon nitride, silicon and carbon at room temperature, it gave a median 0.7 of the measured value, and 0.4 to 1.0 for eight in ten. It told them apart no better than one constant does. Hydrogenated silicon came out at a third of the measured value, and a bulk diamond-like carbon at under a tenth. Three carbon films read 0.8 to 1.5 at room temperature, and 0.4 to 0.9 at 100 K.", "at_300_k_w_per_m_k": 0.535, "along_x_y_and_z_at_300_k_w_per_m_k": [0.615, 0.459, 0.532], "by_temperature_w_per_m_k": {"100 K": 0.232, "150 K": 0.337, "200 K": 0.42, "250 K": 0.485, "300 K": 0.535, "400 K": 0.606, "500 K": 0.651, "600 K": 0.68}}, "dielectric_response": {"method": "Perturbation theory in r²SCAN+rVV10 by our DFT code, on a shifted 2×2×2 mesh, with the ions' part from the harmonic modes at Γ. One soft mode can dominate that part in a cell.", "known_error": "These weren't checked against measurements, and defect levels in a quenched cell's gap can inflate them. In 16 cells the electronic constant was a median 7% above that of a method in VASP, and the static one 11%.", "electronic_dielectric_constant": 4.75, "static_dielectric_constant": 5.82, "mean_born_charges_e": {"C": -0.21, "H": -0.01, "O": -2.07, "Si": 2.06}}, "notes_on_the_results": {"remarks": ["1 of the 6 melts ended with crystallites or stacked layers, and is left out."]}, "run_times": ["r²SCAN+rVV10 relaxation, perturbation theory with a field and Allen–Feldman sums in our DFT code (120 atoms): 661 s on 16 vCPUs (AMD EPYC)."]}